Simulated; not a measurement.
{"formula": "V6MnRu", "space_group": "Amm2", "property": "magnetocrystalline anisotropy and orbital moments", "method": {"name": "r²SCAN with spin–orbit coupling, in the projected form, by second variation, summed by tetrahedra, without the spins' canting", "program": "dft", "known_error": "On 20 ferromagnetic metals in our tests, given their measured structures and orders, it had the measured easy direction for 16 and the anisotropy constant within a factor of two for 10, but another order can reverse its sign. r²SCAN has no unique form for spins that can tilt. On 60 random magnets with small cells, in the DFT code but with smearing, older PAW data and coarser k-meshes, the spin–orbit part in its multicollinear form, which we trust less, differed from the projected form's by a median of 21%, and had the other sign for 6."}, "notes": ["The anisotropy is for 0 K, and includes the dipolar energy. We haven't tested the orbital moments against measurements.", "An element's sites are numbered as they come in the structure.", "The remaining notes are on the crystal's structure and ground state.", "r²SCAN can give a metal moments that are too large, or that the real one lacks, and can choose the wrong order."], "caution": "Some of these results are doubtful; see the notes after them.", "values": {"anisotropy_constant_MJ_per_m3": 0.007, "anisotropy_energy_meV_per_magnetic_atom": 0.0045, "easy_axis": "b", "hard_axis": "c", "direction_is_clear_of_the_k_point_error": false, "orbital_moments_μB": {"spins along b": {"V1": -0.002, "V2": -0.002, "V3": -0.011, "V4": -0.011, "Mn": 0.01, "Ru": 0.009}, "spins along a": {"V1": -0.004, "V2": -0.003, "V3": -0.011, "V4": -0.01, "Mn": 0.008, "Ru": 0.008}}}, "structure": {"cell": {"a": 4.175, "b": 5.937, "c": 8.308}, "sites": [["V", "2a", 0, 0, 0], ["V", "2b", 0.5, 0, 0.244], ["V", "4d", 0, 0.2474, 0.2461], ["V", "4e", 0.5, 0.2476, 0.4959], ["Mn", "2a", 0, 0, 0.4933], ["Ru", "2b", 0.5, 0, 0.7456]], "relaxed_in": "r²SCAN", "starting_structure": "a calculated one from the Alexandria database"}, "ground_state": {"method": "r²SCAN", "program": "dft", "energy_above_hull_meV_per_atom": 41, "magnetic_order": "ferrimagnetic"}, "notes_on_the_results": {"notes": ["Spin–orbit coupling is added to the collinear state by second variation. In r²SCAN the spin moments within atomic spheres are V1 0.34, V2 0.31, V3 −0.49, V4 −0.48, Mn 1.49, Ru 0.20 μB. The magnetic atoms are taken to be those of Mn.", "The easiest direction comes out as b. Spins along a cost 0.0045 meV per magnetic atom more, and along c, the hardest, 0.0152. The barrier between the first two is K = 0.0070 MJ/m³, to within about 0.0189 from the k-points and how they are summed. K is too near its error, so which direction is easier isn't settled.", "In meV per magnetic atom, the energy along a less that along b is made of +0.0036 from spin–orbit coupling in second variation with smearing, +0.0006 from removing the smearing and +0.0003 from the dipolar fields between the atoms (without a sample's shape). Half the change in each element's spin–orbit energy is V +0.0122, Mn +0.0043, Ru −0.0135. That splits what two elements cause together equally between them, and would add up to the first part if second order were exact.", "Orbital moments are means over a site's atoms, projected on orthogonalised (Löwdin) atomic orbitals, in second variation, and positive where parallel to the atom's spin.", "The elements' parts nearly cancel, so second variation may be far off a self-consistent result.", "The dipolar part is summed over the spin density of the run without spin–orbit coupling. It leaves out each atom's field on itself, taking an atom to be all the points that lie nearest to it. With touching spheres as the atoms, it would be +0.0004 meV per magnetic atom, in place of +0.0003.", "In its projected form, r²SCAN sees the spin density only along the direction that is being tested, so a tilt of the spins away from that direction has no exchange field. Symmetry lets the spins cant when they lie along some of these directions. The projected form leaves out the energy of that canting, which can exceed the whole anisotropy, and reverse its sign.", "The finest k-mesh has 4,096 points. The directions' energies are summed on it by tetrahedra, which have no smearing but converge more slowly with the k-mesh. The density, the spin and orbital moments and the elements' shares have a Gaussian smearing of 0.1 eV. The PAW data and the cutoff, of 528 eV, are the defaults of the DFT code."]}, "run_times": {"this_property": ["r²SCAN single point (8 atoms, 512 k-points, spin-polarised): 59 s on 4 vCPUs (Intel Xeon).", "NumPy and SciPy, dipolar sum over the spin density: 4 s on 4 vCPUs (Intel Xeon).", "r²SCAN single point with force-theorem magnetic anisotropy, continued from the converged state (8 atoms, 512 k-points, 4,096-point k-mesh for the non-self-consistent bands, spin-polarised): 10 min on 4 vCPUs (Intel Xeon).", "Together these used 44 vCPU-minutes."]}}